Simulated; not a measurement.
{"formula": "Rb4Sm3PuS8", "space_group": "R-3m", "property": "effective masses", "method": {"name": "r²SCAN+rVV10 without spin–orbit coupling or phonons, as the bare bands' conductivity masses, averaged over each edge's carriers at 300 K", "program": "Our DFT code and BoltzTraP2 26.3.1 (and our DFT code for the ground state's spin–orbit coupling)"}, "notes": ["A carrier's mass is the harmonic mean over directions.", "The distance to the next band is the least at one k-point, among the states within 0.1 eV of the edge.", "The masses are averaged over magnetic domains.", "A density-of-states mass is that of one band with both spins which would hold as many carriers.", "Real 4f levels, which are left out, can lie within the gap, and then take the place of a band edge.", "The moments are held in their order, which a real crystal may have lost at 300 K. Another order, even of nearly the same energy, can halve or double a heavy mass.", "Values are capped at 50 mₑ. A heavier mass is only rough, and the interpolation's noise can make it far too light.", "The calculated cell is nearly 4 copies of a smaller one. That folds the bands, so the next band can be the same one, brought from another wavevector.", "In reality an actinide's 5f bands are much changed by spin–orbit coupling and by correlation, which are left out, so the figures for any edge that is made of them are only a rough guide.", "The remaining notes are on the crystal's structure and ground state.", "Sm is calculated as trivalent, with its 4f electrons held in the core, so their moment and levels are left out. Its PAW file is pslibrary's, regenerated with an added f projector that was set by agreement with VASP.", "Sm's empty 4f level may really lie below the conduction band, and narrow the gap.", "A partly filled 5f shell has several states in r²SCAN, and a calculation can end in one that is up to 0.1 eV per atom above the lowest, with another gap and another ranking of the magnetic orders.", "r²SCAN puts the filled 5f levels of plutonium too high and the empty ones too low, so the real gap may be much wider than r²SCAN's.", "With spin–orbit coupling a gap in r²SCAN+rVV10 is usually too narrow, so it needn't be nearer the real one than the gap without.", "r²SCAN+rVV10 can choose the wrong magnetic order, or give one to a crystal that really has none."], "caution": "Some of these results are doubtful; see the notes after them.", "structure": {"cell": {"a": 8.278, "c": 22.829}, "sites": [["Rb", "3a", 0, 0, 0], ["Rb", "9e", 0.5, 0, 0], ["Sm", "9d", 0.5, 0, 0.5], ["Pu", "3b", 0, 0, 0.5], ["S", "6c", 0, 0, 0.2327], ["S", "18h", 0.1668, 0.8332, 0.5656]], "relaxed_in": "r²SCAN+rVV10", "starting_structure": "a calculated one from the Alexandria database"}, "values": {"electron_mass_mₑ": 9.2, "electron_masses_by_direction_mₑ": {"in the ab plane": 6.2, "along c": "over 50"}, "electron_density_of_states_mass_mₑ": 8.7, "effective_density_of_conduction_states_at_300_K_per_cm3": 6.5e+20, "distance_to_the_next_conduction_band_of_its_spin_eV": 0.03, "distance_to_the_conduction_bottom_of_the_other_spin_eV": 0.34, "hole_mass_mₑ": "over 50", "hole_masses_by_direction_mₑ": {"in the ab plane": "over 50", "along c": "over 50"}, "hole_density_of_states_mass_mₑ": 12, "effective_density_of_valence_states_at_300_K_per_cm3": 1.1e+21, "distance_to_the_next_valence_band_of_its_spin_eV": 0.08, "distance_to_the_valence_top_of_the_other_spin_eV": 1.43}, "ground_state": {"method": "r²SCAN+rVV10", "program": "Our DFT code, and our DFT code for spin–orbit coupling", "energy_above_hull_meV_per_atom": 0, "magnetic_order_without_4f_moments": "ferromagnetic", "kind_of_order_is_decided_in_this_method": false}, "notes_on_the_results": {"notes": ["Electrons: 6.15 mₑ in the ab plane and 630 along c, with a harmonic mean of 9.18. Their density-of-states mass, that of one band with both spins which would hold as many carriers as all their valleys do, is 8.73 mₑ. At the edge's own wavevector, the next band of its spin lies 0.17 eV higher. Among the states within 0.1 eV of the edge, that vertical distance falls to about 0.03 eV. The other spin's edge lies about 0.34 eV higher.", "Holes: 180 mₑ in the ab plane and 690 along c, with a harmonic mean of 240. Their density-of-states mass, that of one band with both spins which would hold as many carriers as all their valleys do, is 12.1 mₑ. At the edge's own wavevector, the next band of its spin lies 0.08 eV lower. Among the states within 0.1 eV of the edge, that vertical distance is no smaller. The other spin's edge lies about 1.43 eV lower.", "The gap of these bands, 0.95 eV, is well under HSE06's, 2.37, so their edges may be other states than the real ones, or have other shapes.", "The remaining notes are on the crystal's structure and ground state.", "The ground state's moments on plutonium are the spins alone, without the orbital moments that spin–orbit coupling brings. The real moments on plutonium, and their order, may be quite different, or they may vanish.", "The magnetic order is undecided, since the lowest states are too close to rank with confidence. The spins lie 8.3 Å or more apart and hardly couple, so they would be paramagnetic at all but the lowest temperatures.", "The earlier builds can't add it with PAW files that hold 4f electrons in the core. The runs started from the ground state's moments, but not from its filling of the f orbitals, and may have ended in another. The two runs' gaps are 0.87 eV with the coupling and 1.01 eV without it, and the gap that is given adds that change to the ground state's own. The run with the coupling was started afresh, and also from the state without it. The starts ended within 0.1 meV per atom of each other, and the first is given. The spins' common axis was held where it started, and another may be lower in energy."], "on_the_method": {"known_error": "We have no test on magnets or on bands as narrow as its electrons' and holes', whose masses depend strongly on the functional, and whose real carriers often hop as small polarons."}}, "run_times": {"this_property": ["Our DFT code, r²SCAN+rVV10 single point with band energies, 6 runs (16 atoms, 100 k-points, spin-polarised): from 38 s (bands at 1 k-point) to 4.4 min (bands at 320 k-points) on 16 vCPUs, summing to 13 min.", "BoltzTraP2, band interpolation and Boltzmann transport (16 atoms, 12 bands, 378 irreducible k-points): 3 s on 4 vCPUs (AMD EPYC).", "Together these used 3.4 vCPU-hours."]}}